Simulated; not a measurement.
{"title": "Selective deposition: HfCp(OMe)₃ [(cyclopentadienyl)trimethoxohafnium] on a layer of the inhibitor Hacac [acetylacetone (enol)] on bare Ru(0001)", "layer": {"each_molecule_binds_by": "Hacac → C₅H₇O₂* + ½ H₂", "molecules_in_the_full_cell": 4, "molecules_per_nm2": 2.5, "note": "The layer is taken as given here, whether or not it would form and last at a process's temperature."}, "notation": "A star marks what is bound to the surface, and an inhibitor's group is written as its formula in square brackets.", "series": [{"series": "Selective deposition: HfCp(OMe)₃ [(cyclopentadienyl)trimethoxohafnium] on a layer of Hacac [acetylacetone (enol)] on each surface", "what_changes": "the surface"}, {"series": "Selective deposition: each precursor on a layer of Hacac [acetylacetone (enol)] on bare Ru(0001)", "what_changes": "the precursor"}, {"series": "Selective deposition: HfCp(OMe)₃ [(cyclopentadienyl)trimethoxohafnium] on a layer of each inhibitor on bare Ru(0001)", "what_changes": "the inhibitor"}], "method": {"slab": "The slab was cut from the bulk crystal, with 4 atomic layers. The lowest 2 are held at the bulk's places. Its pattern was then repeated in a wider cell. Learned potentials proposed the layer's packing. For this record DFT relaxed all but the 50 held atoms of the slab's 156 (Ru₁₀₀C₂₀H₂₈O₈), in a periodic cell of 13.49 by 13.49 Å at 120° (1.57 nm²) that is 30 Å high. Those atoms and that height are the full layer's.", "dft": "Plane-wave PAW DFT, with a cutoff of 540 eV (around which the plane waves fade out), a 2×2 mesh of k-points shifted from Γ by 0.5 and 0.5 of a step, Gaussian smearing of 0.2 eV and a dipole correction. Each gas is one molecule in a box, at the same cutoff. Structures were converged on r²SCAN+rVV10's own forces, to 0.05 eV/Å, or at worst 0.1, unless a doubt says otherwise, by our optimiser, in which a learned potential only chooses the next point. Each energy is then a single point with a search for lower electronic states, magnetic ones included. The values in optB88-vdW and rev-vdW-DF2 are such single points on r²SCAN+rVV10's structures, and not those methods' own minima or saddles.", "search": "The structures were proposed by the potential PET-MAD (PET-MAD-S 1.6, learned from r²SCAN without spin), with D3(BJ) added. For binding, the whole precursor was dropped on the layer from up to 32 starts, and the lowest were briefly annealed with the layer. A reaction's own start counts as bound too, unless the potential's way in to it has a hump that would hinder it. A lower start behind such a hump is noted, or listed as a reaction if it binds by over 1.8 eV. Each search's energies count from the lowest, in DFT, of a few forms of the layer alone, among them any lower one that it had itself made. These reactions were searched, unless a note says otherwise: the sort that is fastest on the clean face and up to two others, at the roomiest places that the layer leaves, and the likeliest of a few sorts of attack on the inhibitor. For each, the precursor was lowered into the layer from up to 32 starts, held with its bonds half made, and annealed. The lowest structures were climbed to saddles, or scanned along those bonds. Where the top was low, the precursor was also drawn back out by stages, to look for a higher point on its way in. DFT then converged the best path's top and its products, but didn't follow the path between them. A saddle has a negative curvature in DFT along the reacting bonds, and may have soft unstable motions besides. Where none was reached, the top is a structure that springs held, without the springs' energy, which can lie above or below the true saddle. Where the way in has a top too, the values are for the one whose free energy at 500 K is estimated to be higher, and each rate takes whichever is higher by its own method and temperature. A second learned potential also annealed some of the best structures, and its structure is used where DFT found that clearly lower. A lower pose or path, or another reaction altogether, may exist.", "states": "All of these are r²SCAN+rVV10's, unless a key names another method. An atom's number is its place in the cell, and a bonded neighbour is any atom within about 1.3 times the sum of the covalent radii, which at a saddle can be a mere contact. Energies count from the surface before the step, with any arriving gas far away. The dipole is the whole cell's, and is positive where its positive end is on top. The room above a site is the mean distance to the inhibitors' nearest heavy atom from points 1.5, 3 and 4.5 Å above it, each counted up to 6 Å. Positions are those of the precursor and the atoms that hold it, with the vacuum along +z.", "rates": "Rates are by transition-state theory, from each named method's energies on r²SCAN+rVV10's structures, with a value for each temperature. The spread is the range of the methods' logarithms. rev-vdW-DF2 and optB88-vdW are close kin, so their agreement shows little. Gases are ideal, with their translation, rigid rotation, symmetry number and spin. Estimated vibrations come from a rule of ours, which turns a gas's rigid motions into soft vibrations and is fitted to calculated ones, so their prefactors are only typical ones. On 919 calculated states, most of them outside that fit, it misses the free energy's thermal part by 12% on average (about 13-fold in a rate at 280 °C), and by far more with bulky ligands, so it's shifted to match a like calculated state where there is one. For a bulky precursor that is bonded or reacting on an insulator's layer, that shift instead comes from fits of ours to how tightly its structure is held, made on about 4,000 calculated states. With each face left out in turn, they miss those states' thermal part by 5% on average (about threefold in a rate at 250 °C). They're less sure in the most crowded states, and at a top that is no saddle. On a conductor's layer the same fits are used, and are less sure, since they were made on insulators. They're corrected there by half of their mean miss on the clean face, for that precursor or else for others. Every site is taken to cover 0.2 nm², to match the calculated one, to ignore its neighbours and to trap each molecule that strikes it while it's empty. Desorption follows from that by detailed balance. “At once” marks a constant over kT/h, about 10¹³ s⁻¹, where this theory fails and no spread is given. A reaction's rate is how fast an unreacted site is converted for good, if that were its only reaction. A product can fall back until its by-product leaves, or until a further step uses it up, which is assumed to take a second. Only the time that a site spends unreacted is counted, so a rate can exceed that step's. An H atom that splits off an arriving molecule on a metal is assumed not to return. The rate includes the wait for a molecule, so it can't exceed the collisions, and methods that all reach that limit may still differ on the barrier. Tunnelling, other conformers and a weakly bound molecule's free gliding are left out, so the spread isn't the whole error. These are single steps on an ideal face, and not rates of growth."}, "known_errors": ["This method's transition states missed our check against measurements: r²SCAN+rVV10 put 18 of 19, mostly of small molecules on silicon and metals, lower against the gas than experiments do, and was off by 0.38 eV on average (76% of their mean size, or 3.7 decades in a rate at 250 °C), and rev-vdW-DF2 by 0.30 eV (59%). A second check judged r²SCAN+rVV10's mean errors by pass marks that we fixed beforehand. Its measurements are mostly of small molecules, and its desorptions mostly of weakly bound ones, near 200 K. The 55 free-energy barriers to desorption from metals were 22% off, mostly too high, which passes, but is no better than guessing one value for all (rev-vdW-DF2 was 30% off, mostly too low, and misses). Without Au and Ag r²SCAN+rVV10's error is 32%, which would miss. The 31 on bare oxides and graphite were 18% off, which passes (rev-vdW-DF2 was 29% off, and misses). The 20 prefactors of desorption were 1.5 decades off, mostly too high, which only just passes, but is no better than guessing one value for all. The 16 free-energy barriers to a first reaction on metals were 26% off, mostly too low, which misses (rev-vdW-DF2 was 26% off, mostly too low, and misses). The 14 free-energy barriers to a layer's decomposition on metals were 51% off, mostly too high, which misses, and is no better than guessing one value for all (rev-vdW-DF2 was 50% off, and misses). The worst was four times too high, in a perfect layer that left its fragments no free site, and 3 more layers gave no value. The 10 chances that a precursor reacts at a collision were 4.2 decades off, too high in 8, which misses, and is no better than guessing one value for all (rev-vdW-DF2 was 4.0 decades off, too high in 8, and misses). About half of those references are our estimates from the dose that saturates a face, whereas the calculation is for its best site. The 12 chances that H₂ or CH₄ reacts at a collision with a metal were 1.6 decades off, too high in 12, which passes (rev-vdW-DF2 was 1.0 decades off, too high in 10, and passes). The 43 full layers' densities were 27% off, which misses. On metals the outcome was right for 42 of 43 molecules that react on heating, and 18 of 27 that leave whole, which misses. Another 5 of its slowest cases hadn't ended. No rate was checked for a precursor of Mo, Ru or Hf, on a native oxide, or for any precursor on a layer.", "The layer is one packing in a small periodic cell, on an ideal slab, and a missing molecule repeats in every cell. A real layer has a range of gaps, and boundaries and dirt, and can spread aside to make room. A co-reactant can also change it, as by hydrolysing a silane's remaining ligands. So these numbers don't say whether a real film grows. No barrier in a layer has been checked against a measurement.", "Forty cases on layers were searched again, from another seed and with twice the effort. In r²SCAN+rVV10, 76 bound states moved by 0.06 eV on average (5% of the binding), and three were lower by 0.2 to 0.9 eV. 126 reactions' tops moved by 0.15 eV (13% of their mean distance from the gas's level): 12 were lower by 0.2 to 1.3 eV, and 14 higher by 0.2 to 1.0. So the fastest rate at 250 °C moved over a hundredfold on 17 of 75 faces. Both searches share their potentials and their rules for sites, and can miss the same path.", "Outside the rates, energies are electronic ones, extrapolated to no smearing, with no zero-point, thermal or entropy terms and no spin–orbit coupling. They hold for this slab and coverage, and the slab's size wasn't varied for this case.", "These are calculated steps on ideal slabs, and no forecast of whether or where a film grows, even where the methods agree. A rule that we built on such steps called 22 of 50 published cases of selective deposition rightly (44%), where always saying “no selectivity” gets 25."], "on_the_full_layer": {"the_layer_alone": {"room_above_the_roomiest_site_Å": 2.9, "work_function_eV": 3.36, "dipole_e_Å": 1.52}, "binding": {"value": {"quantity": "adsorption energy of the whole precursor, which is negative where it binds", "eV": {"r²SCAN+rVV10": -0.91, "optB88-vdW": -1.04, "rev-vdW-DF2": -0.75}, "agreement": "The slab's 3 methods with dispersion agree on the sign, and span 0.29 eV, or 32% of r²SCAN+rVV10's value."}, "held_by": "no bond or hydrogen bond, going by distances", "shortest_distances_Å": {"its H to an inhibitor's H": 2.02}, "height_of_its_Hf_above_the_undisturbed_layer's_highest_heavy_atom_Å": 0.2, "bader_charge_of_the_bound_molecule_e": -0.01}, "reactions": [{"sort": "scission of one of its C–H bonds", "equation": "HfCp(OMe)₃ → C₈H₁₃HfO₃* + H*, by C–H scission", "outcome": "DFT converged a saddle, which in the learned potential leads from the whole precursor to the products.", "doubts": ["Some of these results are doubtful; see the notes after them."], "values": [{"quantity": "energy of the saddle, from the layer and the gas apart", "eV": {"r²SCAN+rVV10": 0.06, "optB88-vdW": 0.27, "rev-vdW-DF2": 0.48}, "agreement": "The slab's 3 methods with dispersion agree on the sign, and span 0.42 eV, about a value near zero."}, {"quantity": "barrier, from the bound precursor to the saddle", "eV": {"r²SCAN+rVV10": 0.96, "optB88-vdW": 1.31, "rev-vdW-DF2": 1.23}, "agreement": "The slab's 3 methods with dispersion span 0.35 eV, or 36% of r²SCAN+rVV10's value."}, {"quantity": "that top less the same reaction's on the clean face, each from its own reactants apart, in its own cell and at its own best site, which needn't be the same one", "eV": {"r²SCAN+rVV10": 2.54, "optB88-vdW": 2.09, "rev-vdW-DF2": 2.31}, "agreement": "The slab's 3 methods with dispersion agree on the sign, and span 0.45 eV, or 18% of r²SCAN+rVV10's value."}, {"quantity": "reaction energy with all the products on the surface, from the layer and the gas apart", "eV": {"r²SCAN+rVV10": -0.37, "optB88-vdW": -0.08, "rev-vdW-DF2": 0.13}, "agreement": "The slab's 3 methods with dispersion disagree on the sign, and span 0.50 eV, or 135% of r²SCAN+rVV10's value."}], "states": [{"state": "the reaction's top", "energy_eV": 0.06, "lengths_Å": {"C162–H167": 1.5, "H167–Ru79": 1.66, "C162–Ru79": 2.13}, "height_of_its_Hf_above_the_undisturbed_layer's_highest_heavy_atom_Å": -1.6, "bonded_neighbours_Å": {"Ru79": "H167 1.66, C162 2.13, 9 Ru at 2.65 to 2.73", "C162": "C161 1.42, C158 1.43, Ru79 2.13, Hf157 2.62", "H167": "Ru79 1.66"}, "bader_charges_e": {"Ru79": 0.1, "C162": -0.28, "H167": 0.0}, "work_function_eV": 3.45, "dipole_e_Å": 1.43}, {"state": "the products on the surface", "energy_eV": -0.37, "lengths_Å": {"C162–H167": 2.41, "H167–Ru79": 1.76, "C162–Ru79": 2.08}, "height_of_its_Hf_above_the_undisturbed_layer's_highest_heavy_atom_Å": -1.8, "bonded_neighbours_Å": {"Ru79": "H167 1.76, C162 2.08, 9 Ru at 2.62 to 2.82", "C162": "C158 1.43, C161 1.43, Ru79 2.08, Hf157 2.62", "H167": "Ru79 1.76, Ru99 1.83, Ru100 1.90"}, "bader_charges_e": {"Ru79": 0.21, "C162": -0.3, "H167": -0.21}, "work_function_eV": 3.55, "dipole_e_Å": 1.35}], "positions_Å": {"the reaction's top": "Ru79 4.04 0.80 12.42; Hf157 5.58 0.30 16.43; C158 4.82 2.25 15.03; C159 4.45 2.54 16.36; C160 3.44 1.61 16.71; C161 3.18 0.79 15.60; C162 4.01 1.19 14.51; H163 5.62 2.74 14.47; H164 4.88 3.28 17.02; H165 2.98 1.53 17.69; H166 2.48 -0.03 15.57; H167 4.50 -0.03 13.78; C168 5.43 -2.75 16.70; O169 5.22 -1.58 15.94; H170 6.10 -3.44 16.18; H171 5.86 -2.51 17.68; H172 4.48 -3.28 16.86; C173 4.10 -0.63 19.01; O174 5.18 -0.10 18.31; H175 3.56 0.15 19.56; H176 4.44 -1.37 19.74; H177 3.38 -1.13 18.34; C178 8.18 0.93 18.13; O179 7.36 0.86 17.00; H180 9.09 0.33 17.98; H181 8.48 1.96 18.32; H182 7.65 0.55 19.02"}, "notes_on_the_results": {"doubts": ["The search moved inhibitors by up to 2.9 Å across the face, and the energies include that. No barrier to those moves was calculated, so the layer may block more than this shows."]}}, {"sort": "scission of its Hf–OMe bond", "equation": "HfCp(OMe)₃ → Hf(C₅H₅)(OMe)₂* + OMe*", "outcome": "Its products didn't keep their bonds as DFT relaxed them."}, {"sort": "an attack at the inhibitor's own O–H", "equation": "[C₅H₆O₂]H* + HfCp(OMe)₃ → [C₅H₆O₂]Hf(C₅H₅)(OMe)₂* + MeOH", "outcome": "DFT converged a saddle, which in the learned potential leads from the whole precursor to the products. On the way in between the inhibitors, the potential found no hump that lay above both its own top of the reaction and a level 1.1 eV under the gas.", "values": [{"quantity": "energy of the saddle, from the layer and the gas apart", "eV": {"r²SCAN+rVV10": 0.13, "optB88-vdW": -0.09, "rev-vdW-DF2": 0.29}, "agreement": "The slab's 3 methods with dispersion disagree on the sign, and span 0.38 eV, or 292% of r²SCAN+rVV10's value."}, {"quantity": "barrier, from the bound precursor to the saddle", "eV": {"r²SCAN+rVV10": 1.03, "optB88-vdW": 0.95, "rev-vdW-DF2": 1.04}, "agreement": "The slab's 3 methods with dispersion span 0.09 eV, or 9% of r²SCAN+rVV10's value."}, {"quantity": "reaction energy with all the products on the surface, from the layer and the gas apart", "eV": {"r²SCAN+rVV10": -0.6, "optB88-vdW": -0.85, "rev-vdW-DF2": -0.39}, "agreement": "The slab's 3 methods with dispersion agree on the sign, and span 0.46 eV, or 77% of r²SCAN+rVV10's value."}, {"quantity": "reaction energy with its last product in the gas, from the layer and the gas apart", "eV": {"r²SCAN+rVV10": -0.2, "optB88-vdW": -0.31, "rev-vdW-DF2": 0.01}, "agreement": "The slab's 3 methods with dispersion lie on both sides of zero, and span 0.32 eV, or 160% of r²SCAN+rVV10's value."}], "states": [{"state": "the reaction's top", "energy_eV": 0.13, "lengths_Å": {"H156–O169": 1.21, "Hf157–O149": 2.28, "O149–H156": 1.21, "Hf157–O169": 2.1}, "height_of_its_Hf_above_the_undisturbed_layer's_highest_heavy_atom_Å": -0.6, "bonded_neighbours_Å": {"O149": "H156 1.21, C147 1.38, Hf157 2.28", "H156": "O149 1.21, O169 1.21", "Hf157": "O174 1.93, O179 1.95, O169 2.10, O149 2.28, C159 2.50, C158 2.50, C162 2.52, C160 2.53, C161 2.55", "O169": "H156 1.21, C168 1.40, Hf157 2.10"}, "bader_charges_e": {"O149": -1.25, "H156": 0.65, "Hf157": 2.56, "O169": -1.26}, "work_function_eV": 3.15, "dipole_e_Å": 1.7}, {"state": "the products on the surface", "energy_eV": -0.6, "lengths_Å": {"H156–O169": 1.02, "Hf157–O149": 2.06, "O149–H156": 2.38, "Hf157–O169": 2.27}, "height_of_its_Hf_above_the_undisturbed_layer's_highest_heavy_atom_Å": -0.8, "bonded_neighbours_Å": {"O149": "C147 1.34, Hf157 2.06", "H156": "O169 1.02", "Hf157": "O174 1.96, O179 1.96, O149 2.06, O169 2.27, C159 2.49, C158 2.52, C160 2.54, C162 2.57, C161 2.59", "O169": "H156 1.02, C168 1.43, Hf157 2.27"}, "bader_charges_e": {"O149": -1.26, "H156": 0.66, "Hf157": 2.57, "O169": -1.23}, "work_function_eV": 3.36, "dipole_e_Å": 1.52}, {"state": "the surface without what leaves", "energy_eV": -0.2, "lengths_Å": {"Hf157–O149": 2.05}, "height_of_its_Hf_above_the_undisturbed_layer's_highest_heavy_atom_Å": -1.7, "bonded_neighbours_Å": {"O149": "C147 1.35, Hf157 2.05", "Hf157": "O174 1.97, O179 1.98, O149 2.05, O145 2.27, C160 2.53, C159 2.53, C161 2.54, C158 2.54, C162 2.55"}, "bader_charges_e": {"O149": -1.24, "Hf157": 2.56}, "work_function_eV": 3.46, "dipole_e_Å": 1.43}]}], "rates": {"celsius": [150, 250, 350], "gas_pressure_Pa": 10, "log10_collisions_with_a_site_per_second": [4.1, 4.1, 4.1], "the_whole_molecule": {"vibrations": "estimated", "entropy_of_adsorption_J_per_mol_K_at_250_C_and_1_bar": -200, "desorption": {"log10_prefactor_per_second_at_250_C": 18.3, "arrhenius_activation_energy_eV_at_250_C": {"r²SCAN+rVV10": 0.79, "rev-vdW-DF2": 0.63, "optB88-vdW": 0.93}, "log10_rate_constant_per_second": {"r²SCAN+rVV10": [8.9, 10.7, 11.9], "rev-vdW-DF2": [10.7, 12.2, "at once"], "optB88-vdW": [7.3, 9.4, 10.8], "spread": [3.4, 2.8, null]}}, "log10_share_of_sites_taken_if_it_did_not_react": {"r²SCAN+rVV10": [-4.7, -6.6, -7.9], "rev-vdW-DF2": [-6.6, -8.1, -9.1], "optB88-vdW": [-3.1, -5.3, -6.8], "spread": [3.5, 2.8, 2.3]}}, "reactions": [{"equation": "HfCp(OMe)₃ → C₈H₁₃HfO₃* + H*, by C–H scission", "note": "By r²SCAN+rVV10 at 150 °C its H could return within a second, so its rate holds only if that H is carried off.", "vibrations": "estimated", "over_its_transition_state_from_the_bound_molecule": {"log10_prefactor_per_second_at_250_C": 8.2, "arrhenius_activation_energy_eV_at_250_C": {"r²SCAN+rVV10": 0.8, "rev-vdW-DF2": 1.06, "optB88-vdW": 1.15}, "log10_rate_constant_per_second": {"r²SCAN+rVV10": [-1.2, 0.6, 1.8], "rev-vdW-DF2": [-4.4, -2.0, -0.3], "optB88-vdW": [-5.4, -2.8, -1.0], "spread": [4.2, 3.4, 2.8]}}, "log10_reverse_rate_constant_per_second": {"r²SCAN+rVV10": [8.4, 9.3, 9.9], "rev-vdW-DF2": [9.3, 10.0, 10.5], "optB88-vdW": [9.2, 9.9, 10.4], "spread": [0.9, 0.7, 0.6]}, "log10_chance_that_a_colliding_molecule_reacts_before_it_leaves": {"r²SCAN+rVV10": [-10.1, -10.1, -10.1], "rev-vdW-DF2": [-15.1, -14.2, -13.5], "optB88-vdW": [-12.7, -12.2, -11.9], "spread": [5.0, 4.1, 3.4]}, "log10_rate_per_site_per_second_if_it_were_the_only_reaction": {"r²SCAN+rVV10": [-6.0, -6.0, -6.0], "rev-vdW-DF2": [-11.0, -10.1, -9.5], "optB88-vdW": [-8.5, -8.1, -7.8], "spread": [5.0, 4.1, 3.5]}}, {"equation": "[C₅H₆O₂]H* + HfCp(OMe)₃ → [C₅H₆O₂]Hf(C₅H₅)(OMe)₂* + MeOH, where the inhibitor's group is in square brackets", "vibrations": "estimated", "over_its_transition_state_from_the_bound_molecule": {"log10_prefactor_per_second_at_250_C": 8.9, "log10_rate_constant_per_second": {"r²SCAN+rVV10": [-1.7, 0.3, 1.7], "rev-vdW-DF2": [-1.8, 0.3, 1.6], "optB88-vdW": [-0.7, 1.1, 2.4], "spread": [1.1, 0.8, 0.8]}}, "log10_rate_per_site_per_second_if_it_were_the_only_reaction": {"r²SCAN+rVV10": [-6.5, -6.3, -6.2], "rev-vdW-DF2": [-8.4, -7.9, -7.5], "optB88-vdW": [-3.8, -4.2, -4.4], "spread": [4.6, 3.7, 3.1]}}]}}, "on_the_layer_with_one_molecule_missing": {"the_layer_alone": {"room_above_the_roomiest_site_Å": 3.1, "work_function_eV": 3.71, "dipole_e_Å": 1.23}, "binding": {"value": {"quantity": "adsorption energy of the whole precursor, which is negative where it binds", "eV": {"r²SCAN+rVV10": -1.21, "optB88-vdW": -1.11, "rev-vdW-DF2": -0.79}, "agreement": "The slab's 3 methods with dispersion agree on the sign, and span 0.42 eV, or 35% of r²SCAN+rVV10's value."}, "held_by": "bonding of its Hf to an inhibitor's O and bonding of its O to the face's Ru", "shortest_distances_Å": {"its O to the face's Ru": 2.26, "its Hf to an inhibitor's O": 2.41}, "height_of_its_Hf_above_the_undisturbed_layer's_highest_heavy_atom_Å": 1.0, "bader_charge_of_the_bound_molecule_e": 0.05}, "reactions": [{"sort": "scission of one of its C–H bonds", "equation": "HfCp(OMe)₃ → C₈H₁₃HfO₃* + H*, by C–H scission", "outcome": "DFT converged a saddle. On the way in between the inhibitors, the potential found no hump that lay above both its own top of the reaction and a level 1.1 eV under the gas.", "doubts": ["Some of these results are doubtful; see the notes after them."], "values": [{"quantity": "energy of the saddle, from the layer and the gas apart", "eV": {"r²SCAN+rVV10": -0.7, "optB88-vdW": -0.31, "rev-vdW-DF2": -0.2}, "agreement": "The slab's 3 methods with dispersion agree on the sign, and span 0.50 eV, or 71% of r²SCAN+rVV10's value."}, {"quantity": "barrier, from the bound precursor to the saddle", "eV": {"r²SCAN+rVV10": 0.51, "optB88-vdW": 0.79, "rev-vdW-DF2": 0.59}, "agreement": "The slab's 3 methods with dispersion span 0.28 eV, or 55% of r²SCAN+rVV10's value."}, {"quantity": "that top less the same reaction's on the clean face, each from its own reactants apart, in its own cell and at its own best site, which needn't be the same one", "eV": {"r²SCAN+rVV10": 1.78, "optB88-vdW": 1.5, "rev-vdW-DF2": 1.64}, "agreement": "The slab's 3 methods with dispersion agree on the sign, and span 0.28 eV, or 16% of r²SCAN+rVV10's value."}, {"quantity": "reaction energy with all the products on the surface, from the layer and the gas apart", "eV": {"r²SCAN+rVV10": -1.09, "optB88-vdW": -0.64, "rev-vdW-DF2": -0.53}, "agreement": "The slab's 3 methods with dispersion agree on the sign, and span 0.56 eV, or 51% of r²SCAN+rVV10's value."}], "states": [{"state": "the reaction's top", "energy_eV": -0.7, "lengths_Å": {"C148–H153": 1.34, "H153–Ru79": 1.7, "C148–Ru79": 2.21}, "height_of_its_Hf_above_the_undisturbed_layer's_highest_heavy_atom_Å": 0.8, "bonded_neighbours_Å": {"Ru79": "H153 1.70, C148 2.21, 9 Ru at 2.65 to 2.73", "C148": "H153 1.34, C147 1.43, C144 1.43, Ru79 2.21, Hf143 2.50", "H153": "C148 1.34, Ru79 1.70"}, "bader_charges_e": {"Ru79": 0.09, "C148": -0.3, "H153": 0.04}, "work_function_eV": 3.5, "dipole_e_Å": 1.39}, {"state": "the products on the surface", "energy_eV": -1.09, "lengths_Å": {"C148–H153": 2.12, "H153–Ru79": 1.8, "C148–Ru79": 2.09}, "height_of_its_Hf_above_the_undisturbed_layer's_highest_heavy_atom_Å": 0.8, "bonded_neighbours_Å": {"Ru79": "H153 1.80, C148 2.09, 9 Ru at 2.63 to 2.81", "C148": "C144 1.43, C147 1.43, Ru79 2.09, Hf143 2.45", "H153": "Ru83 1.74, Ru79 1.80, Ru78 1.88"}, "bader_charges_e": {"Ru79": 0.2, "C148": -0.29, "H153": -0.19}, "work_function_eV": 3.64, "dipole_e_Å": 1.28}], "positions_Å": {"the reaction's top": "Ru79 4.02 0.78 12.41; Ru80 1.33 0.78 12.35; Hf143 2.36 -0.19 15.96; C144 3.98 1.64 15.66; C145 4.27 1.05 16.91; C146 4.75 -0.26 16.67; C147 4.73 -0.46 15.28; C148 4.26 0.71 14.61; H149 3.61 2.64 15.52; H150 4.12 1.51 17.88; H151 5.02 -0.98 17.42; H152 5.03 -1.38 14.78; H153 4.96 1.39 13.69; C154 0.81 2.21 14.87; O155 1.15 0.90 14.53; H156 -0.08 2.56 14.27; H157 1.64 2.91 14.69; H158 0.50 2.28 15.92; C159 2.89 -2.94 17.60; O160 2.29 -1.77 17.14; H161 2.32 -3.82 17.28; H162 3.92 -3.05 17.22; H163 2.93 -2.95 18.69; C164 1.01 0.63 18.66; O165 1.23 0.72 17.28; H166 1.11 -0.40 19.00; H167 0.00 0.98 18.90; H168 1.72 1.26 19.21"}, "notes_on_the_results": {"doubts": ["Its saddle wasn't followed down to the reactants and the products.", "Bonds that the equation doesn't show have changed in the reaction's top (O117–H128 formed, and O121–H128 parted), and its energy includes that.", "Bonds that the equation doesn't show have changed in the products on the surface (O117–H128 formed, and O121–H128 parted), and its energy includes that."]}}], "not_searched": ["No further reaction was searched, since in the learned potential the precursor reacts freely with the face itself."], "rates": {"celsius": [150, 250, 350], "gas_pressure_Pa": 10, "log10_collisions_with_a_site_per_second": [4.1, 4.1, 4.1], "the_whole_molecule": {"vibrations": "estimated", "entropy_of_adsorption_J_per_mol_K_at_250_C_and_1_bar": -297, "desorption": {"log10_prefactor_per_second_at_250_C": 23.4, "arrhenius_activation_energy_eV_at_250_C": {"r²SCAN+rVV10": 1.12}, "log10_rate_constant_per_second": {"r²SCAN+rVV10": [10.0, 12.6, "at once"], "rev-vdW-DF2": ["at once", "at once", "at once"], "optB88-vdW": [11.2, "at once", "at once"]}}, "log10_share_of_sites_taken_if_it_did_not_react": {"r²SCAN+rVV10": [-5.8, -8.5, -10.2], "rev-vdW-DF2": [-10.8, -12.5, -13.6], "optB88-vdW": [-7.0, -9.4, -11.0], "spread": [5.0, 4.0, 3.4]}}, "reactions": [{"equation": "HfCp(OMe)₃ → C₈H₁₃HfO₃* + H*, by C–H scission", "note": "By r²SCAN+rVV10 at 150 °C its H could return within a second, so its rate holds only if that H is carried off.", "vibrations": "estimated", "over_its_transition_state_from_the_bound_molecule": {"log10_prefactor_per_second_at_250_C": 13.0, "arrhenius_activation_energy_eV_at_250_C": {"r²SCAN+rVV10": 0.38, "rev-vdW-DF2": 0.46, "optB88-vdW": 0.66}, "log10_rate_constant_per_second": {"r²SCAN+rVV10": [8.5, 9.3, 9.9], "rev-vdW-DF2": [7.5, 8.5, 9.3], "optB88-vdW": [5.1, 6.6, 7.6], "spread": [3.4, 2.7, 2.3]}}, "log10_reverse_rate_constant_per_second": {"r²SCAN+rVV10": [8.3, 9.1, 9.7], "rev-vdW-DF2": [8.9, 9.6, 10.1], "optB88-vdW": [9.1, 9.7, 10.2], "spread": [0.8, 0.6, 0.5]}, "log10_chance_that_a_colliding_molecule_reacts_before_it_leaves": {"r²SCAN+rVV10": [-1.5, -3.2, -4.4], "rev-vdW-DF2": [-7.5, -8.1, -8.4], "optB88-vdW": [-6.1, -6.9, -7.5], "spread": [6.0, 4.9, 4.0]}, "log10_rate_per_site_per_second": {"r²SCAN+rVV10": [2.6, 0.9, -0.3], "rev-vdW-DF2": [-3.3, -4.0, -4.4], "optB88-vdW": [-1.9, -2.8, -3.4], "spread": [5.9, 4.9, 4.1]}}]}}, "run_times": ["annealing of the layer with the learned potential PET-MAD and D3(BJ), 2 runs (142 to 156 atoms): 368 to 1,470 s each on 16 vCPUs (AMD EPYC).", "search for the precursor's poses on the layer with the learned potential PET-MAD and D3(BJ), 2 runs (168 to 182 atoms): 1,044 to 1,143 s each on 16 vCPUs (AMD EPYC).", "search for the precursor's reaction in the layer with the learned potential PET-MAD and D3(BJ), 4 runs (168 to 182 atoms): 3,010 to 4,434 s each on 16 vCPUs (AMD EPYC).", "r²SCAN+rVV10 relaxation of a molecule in the DFT code, with the learned potential PET-MAD choosing the steps (26 atoms): 70 s on 16 vCPUs (AMD EPYC).", "r²SCAN+rVV10 single point of a molecule in the DFT code, with a search for lower electronic states (26 atoms): 55 s on 16 vCPUs (AMD EPYC).", "r²SCAN+rVV10 relaxation, with the learned potential PET-MAD choosing the steps, 14 runs (142 to 182 atoms): 108 to 1,164 s each on 16 vCPUs (AMD EPYC, Intel Xeon).", "anneals by molecular dynamics, and relaxations with a learned potential, and not DFT, 9 runs (168 to 182 atoms): 151 to 261 s each on one shared H100.", "r²SCAN+rVV10 single point, with a search for lower electronic states, 13 runs (142 to 182 atoms): 1,742 to 6,928 s each on 16 vCPUs (AMD EPYC, Intel Xeon).", "r²SCAN+rVV10 search for a saddle in the DFT code, with the learned potential PET-MAD choosing the steps, 6 runs (168 to 182 atoms): 923 to 4,933 s each on 16 vCPUs (AMD EPYC, Intel Xeon).", "r²SCAN+rVV10 relaxation of a molecule in the DFT code, with the learned potential PET-MAD choosing the steps (6 atoms): 16 s on 8 vCPUs (AMD EPYC).", "r²SCAN+rVV10 single point of a molecule in the DFT code, with a search for lower electronic states (6 atoms): 31 s on 8 vCPUs (AMD EPYC).", "rev-vdW-DF2 single point, with a search for lower electronic states, 13 runs (142 to 182 atoms): 817 to 3,075 s each on 16 vCPUs (AMD EPYC, Intel Xeon).", "optB88-vdW single point, with a search for lower electronic states, 13 runs (142 to 182 atoms): 787 to 3,236 s each on 16 vCPUs (AMD EPYC, Intel Xeon).", "rev-vdW-DF2 single point of a molecule in the DFT code, with a search for lower electronic states (26 atoms): 46 s on 16 vCPUs (AMD EPYC).", "optB88-vdW single point of a molecule in the DFT code, with a search for lower electronic states (26 atoms): 306 s on 16 vCPUs (Intel Xeon).", "rev-vdW-DF2 single point of a molecule in the DFT code, with a search for lower electronic states (6 atoms): 13 s on 8 vCPUs (AMD EPYC).", "optB88-vdW single point of a molecule in the DFT code, with a search for lower electronic states (6 atoms): 13 s on 8 vCPUs (AMD EPYC)."]}